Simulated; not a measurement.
{"formula": "CaRh3Sn2", "space_group": "P6/mmm", "property": "Mössbauer parameters", "of": {"nucleus": "119Sn"}, "method": {"name": "r²SCAN", "program": "dft", "known_error": "In our tests its isomer shifts missed 27 measured ones by 0.12 mm/s on average, and its splittings were typically a quarter off, and too large for tin(II)."}, "notes": ["The parameters are for atoms at rest. Velocities are for the γ ray of 23.87 keV. The splitting has the sign of eQVzz, for the excited level's tabulated quadrupole moment Q of −132 mb (Stone, IAEA, INDC(NDS)-0833, 2021).", "The isomer shift is against CaSnO₃ or SnO₂, from the density at the nucleus by a straight line that is fitted to the measured shifts of 27 sites. How well it ranks similar crystals hasn't been tested.", "Spin–orbit coupling is left out, which can move the gradients at and beside Sn. In our tests it moved some heavy elements' by next to nothing, and Bi's in Bi₂Se₃ by over half."], "values": {"sites": {"Sn": {"isomer_shift_mm_per_s": 1.63, "quadrupole_splitting_mm_per_s": 1.36, "Vzz_1e21_V_per_m2": -16.4, "asymmetry": 0, "Vzz_axis": "along c"}}}, "structure": {"cell": {"a": 5.829, "c": 4.025}, "sites": [["Ca", "1a", 0, 0, 0], ["Rh", "3g", 0.5, 0, 0.5], ["Sn", "2c", "1/3", "2/3", 0]], "relaxed_in": "r²SCAN", "starting_structure": "a calculated one from the Open Quantum Materials Database"}, "ground_state": {"method": "r²SCAN", "program": "dft", "energy_above_hull_meV_per_atom": 30, "magnetic_order": "none"}, "notes_on_the_results": {"notes": ["By Löwdin's projections, Sn's valence shell holds 1.32 s and 2.76 p electrons, of which the p orbital along the axis of Vzz holds 0.97 electrons, and the two across it 0.89 each on average. These counts move charge from anions to cations, so they compare only between sites with like neighbours, and to about 0.03 electron. In our tests an imbalance of under 0.2 electron followed the gradient poorly. In a few test crystals an s electron was worth about +3.6 mm/s of shift, and a p electron −0.4.", "The remaining notes are on the crystal's structure and ground state.", "The crystal lies 30 meV per atom above another structure of this formula, one from Alexandria in space group P6mm."]}, "run_times": {"this_property": ["r²SCAN single point with electric field gradients, 2 runs (6 atoms): 15 s (1,936 k-points) and 25 s (3,920 k-points) on 4 vCPUs (AMD EPYC).", "r²SCAN single point (6 atoms, 972 k-points): 15 s on 4 vCPUs (AMD EPYC).", "Together these used 3.7 vCPU-minutes."]}}